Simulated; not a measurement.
{"formula": "LiPtF5", "space_group": "C2/c", "property": "effective masses", "method": {"name": "r²SCAN without spin–orbit coupling or phonons, as the bare bands' conductivity masses, averaged over each edge's carriers at 300 K", "program": "The DFT code and BoltzTraP2 26.3.1"}, "notes": ["A carrier's mass is the harmonic mean over directions.", "The distance to the next band is the least at one k-point, among the states within 0.1 eV of the edge.", "A density-of-states mass gives the effective density of states at 300 K, and can lie under the conductivity mass where a band isn't parabolic.", "Spin–orbit coupling on its heavy atoms can change the masses markedly.", "Coordinates of k are in the reciprocal axes of the conventional cell."], "caution": "Some of these results are doubtful; see the notes after them.", "structure": {"cell": {"a": 7.782, "b": 7.367, "c": 7.337, "beta": 117.21}, "sites": [["Li", "4e", 0, 0.4119, 0.25], ["Pt", "4a", 0, 0, 0], ["F", "4e", 0, 0.9013, 0.25], ["F", "8f", 0.0492, 0.2497, 0.4598], ["F", "8f", 0.2262, 0.4516, 0.8489]], "relaxed_in": "r²SCAN", "starting_structure": "a calculated one from the Alexandria database"}, "values": {"electron_mass_mₑ": 1.7, "electron_masses_by_direction_mₑ": {"along c": 0.6, "normal to the bc plane": 17, "along b": 31}, "electron_density_of_states_mass_mₑ": 4.8, "effective_density_of_conduction_states_at_300_K_per_cm3": 2.6e+20, "conduction_bottom_at": "zone-boundary point k = (0, 1, 0)", "distance_to_the_next_conduction_band_eV": 1.93, "hole_mass_mₑ": 7.5, "hole_masses_by_direction_mₑ": {"at 7° from the normal to the bc plane": 5.7, "along b": 5.9, "at 7° from c": 19}, "hole_density_of_states_mass_mₑ": 6.6, "effective_density_of_valence_states_at_300_K_per_cm3": 4.2e+20, "valence_top_at": "zone-boundary point k = (0, 1, 0)", "distance_to_the_next_valence_band_eV": 0.0}, "ground_state": {"method": "r²SCAN", "program": "dft", "energy_above_hull_meV_per_atom": 44, "magnetic_order": "none"}, "notes_on_the_results": {"notes": ["The gap of these bands, 1.09 eV, is well under HSE06's with spin–orbit coupling, 2.73, so their edges may be other states than the real ones, or have other shapes.", "The remaining notes are on the crystal's structure and ground state.", "In our tests on compounds of Rh, Ir, Pd, Pt or Au with oxygen or a halogen, so narrow a gap in r²SCAN was typically 45 to 65% narrower than HSE06's, which may itself be too wide."], "on_the_method": {"known_error": "We have no test on bands as narrow as its holes', whose masses depend strongly on the functional, and whose real carriers often hop as small polarons."}}, "run_times": {"this_property": ["r²SCAN single point with band energies, 5 runs (14 atoms, 45 k-points): from 6 s (bands at 88 k-points) to 19 s (bands at 320 k-points) on 16 vCPUs, summing to 55 s.", "BoltzTraP2, band interpolation and Boltzmann transport (14 atoms, 4 bands, 602 irreducible k-points): 7 s on 4 vCPUs (AMD EPYC).", "Together these used 15 vCPU-minutes."]}}